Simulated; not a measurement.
{"film": "amorphous In–Zn oxide (In:Zn = 1:3)", "defect": "an oxygen vacancy", "method": "Plane-wave PAW DFT in VASP 6.6.1, with the potentials In_d, Ga_d_GW, Zn, O and H, at 450 eV, in a periodic amorphous cell of about 72 metal atoms, made self-consistent at the one k-point (¼, ¼, ¼). Each run begins with a rough one in PBEsol, which in a charged cell gives a BRMIX warning, as it starts from neutral atoms. Every run is a single point at a structure that r²SCAN relaxed in our DFT code, in a cell that a learned potential had quenched. A defect's structure is a minimum from a search about one site. It needn't be the lowest there, nor its charge the stable one. The cell has one defect for about 100 O, and a uniform background cancels any charge. Its O are matched to the perfect film's by the least movement, which also names any vacant site, and a distance from the defect is from the nearest of that site and its H. r²SCAN and LAK are meta-GGAs, and HSE06 is a screened hybrid. A hyperfine coupling, as ESR or ENDOR sees it, is between the cell's one unpaired electron and a nucleus, with the atoms at rest, scalar relativity and no spin–orbit coupling. It has an isotropic (Fermi contact) part and a dipolar one, and its principal values include both. The core's polarisation is included for O, and left out for the metals. The nuclear g-factors are 5.586 for ¹H, −0.758 for ¹⁷O, 1.231 for ¹¹⁵In, 1.344 for ⁶⁹Ga and 0.350 for ⁶⁷Zn, from PySCF's table. An atom's spin is that within its own sphere, so the atoms' spins add up to less than one, and H's small sphere holds only about 37% of a neutral H atom's. The spread is the share of the atoms over which the spin lies, by the participation ratio of their spins' sizes. The pattern's standard deviation is that in field of all the ESR lines together, resolved splittings included, from the couplings of all the cell's In, Ga and H, taken as those isotopes, over all directions, at a g of 2 and in a much greater field. It isn't one line's width, and where one nucleus gives most of it, ESR may see separate lines. In, Ga and Zn count as bonded to O within 2.65, 2.35 and 2.5 Å, and to H within 2.45, 2.2 and 2.25, and H to O within 1.3.", "film's_making": "The film is modelled by 7 cubic, periodic and stoichiometric cells of 153 atoms, with no surface and no hydrogen of their own. A learned potential cooled each from a melt, at 30 K/ps from 1,900 to 700 K, at no pressure. Most compositions were cooled more slowly, but those like this one then tend to crystallise. 3 more of this film's cells were dropped for beginning to crystallise. r²SCAN relaxed the cells to zero pressure, though a cube keeps a shear stress of about 1 GPa, and aged them: it put a vacancy (neutral, and +2) or a proton at each O, or a hydride beside each metal atom, relaxed, undid that and relaxed again, and kept any form that was over 0.04 eV lower with no O–O or metal–metal bond. A wider search can still find lower ones. A sputtered or ALD film isn't made so, and its structure may differ.", "known_errors": "Such a form is almost never the stable one, and many sites have none. Of about 2,100, 99% lay over the mean of the two neighbouring charges in HSE06, and a neutral H atom by 1.7 to 3.2 eV. In eight small radicals in r²SCAN, each element's largest principal values were on average within 3% of those of PySCF with all electrons. In another, whose spin lies in a p orbital of O, r²SCAN's isotropic part there was 50% too large, and HSE06's 4%. At a Zn with spin in its d shell, the core's term that is left out can exceed the isotropic coupling. In six defects' cells in r²SCAN, four k-points moved the largest isotropic coupling by at most 3%, though in three the gap closed, so a larger cell, which wasn't tried, might not hold the electron so. LAK's and HSE06's values are at r²SCAN's structure, and would differ at their own. No second code has repeated a film.", "lab_check": "Against the largest principal values at ten nuclei, of interstitial Zn in ZnSe, H in CaF₂, muonium in MgO and the radicals ZnH, GaO and InO, HSE06's median miss was 5%, with eight within 30%, which passes our bars of 15% and three quarters. r²SCAN's was 5%, and LAK's 6%. But the only Ga and In among them, in GaO and InO, were 46 and 68% too small in HSE06, 30 and 44% in r²SCAN, and 10 and 12% in LAK. We found no measured coupling of a vacancy, or in a film.", "series": "Hyperfine couplings: oxygen vacancies in amorphous In–Zn oxide (In:Zn = 1:3)", "cell": {"name": "cell 4, site 120", "atoms_with_no_defect": "In18 Zn54 O81", "side_Å": 12.36, "film's_density_g/cm³": 6.03}, "charge": "+1", "metals_about_the_vacant_site_in_the_perfect_film": "In2Zn2", "atoms_within_4_Å_of_the_defect_or_described_below,_by_their_numbers_in_this_cell,_xyz_in_Å": "the vacant site: 0.00 0.00 0.00; In 6: -0.48 -0.23 -1.92; Zn 71: -1.08 2.18 0.18; In 0: 2.47 -0.17 -0.46; Zn 30: 0.66 0.64 2.54; Zn 38: -1.14 -1.86 1.68; O 75: 0.08 2.34 1.62; O 151: 2.38 0.48 1.57; O 76: 1.63 -0.03 -2.39; O 94: -0.71 -2.40 -1.57; O 112: -2.63 -0.31 -1.65; O 136: -2.73 -1.36 0.79; O 114: 2.14 2.23 -0.70; O 118: 2.28 -2.25 0.02; O 74: -0.19 -0.96 3.07; O 140: -0.80 1.84 -2.76; Zn 65: -3.40 0.42 0.17; Zn 67: 0.66 -3.34 -0.53; Zn 56: 2.09 2.49 1.17; Zn 22: 0.56 2.98 -1.76; O 86: -2.79 2.31 -0.58; O 142: -0.38 -3.55 1.08; In 3: -2.76 -2.41 -1.05; In 12: -0.61 1.96 -4.89", "about_this_form": ["In r²SCAN this form's highest filled level lies over the conduction edge or within 0.6 eV of it, so in a larger cell the band may take its electrons."], "electrons": "one more than O²⁻, OH⁻, H⁻ and H₂ need", "spin's_spread": {"r²SCAN": 0.089, "LAK": 0.079, "HSE06": 0.071}, "atom_with_the_most_spin_in_its_sphere": {"r²SCAN": "In 6", "LAK": "In 6", "HSE06": "In 6"}, "nuclei,_which_are_any_H_and_the_atoms_with_the_most_spin_or_contact_density": [{"nucleus": "¹¹⁵In of atom 6", "neighbours": "O at 2.14, 2.17, 2.17, 2.21 and 2.26 Å; nearest metal Zn at 3.14 Å", "from_the_defect_Å": 2.0, "in_the_perfect_film": "O at 2.12, 2.13, 2.17, 2.18, 2.22 and 2.26 Å; nearest metal Zn at 3.10 Å", "moved_from_there_Å": 0.15, "spin_in_s,_p_and_d": {"r²SCAN": "0.064 0.047 0.009", "LAK": "0.069 0.054 0.007", "HSE06": "0.077 0.049 0.010"}, "isotropic_coupling_MHz": {"r²SCAN": 1970, "LAK": 1987, "HSE06": 2158}, "principal_values_MHz": {"r²SCAN": [1912, 1917, 2080], "LAK": [1923, 1927, 2112], "HSE06": [2095, 2099, 2280]}}, {"nucleus": "¹⁷O of atom 76", "neighbours_(and_how_many_O_each_metal_has)": "In at 2.11 Å (5 O), Zn at 2.12 Å (4 O), In at 2.17 Å (5 O), In at 2.20 Å (6 O)", "from_the_defect_Å": 2.89, "in_the_perfect_film": "Zn at 2.07 Å (4 O), In at 2.14 Å (6 O), In at 2.18 Å (6 O), In at 2.18 Å (6 O)", "moved_from_there_Å": 0.06, "spin_in_s,_p_and_d": {"r²SCAN": "0.007 0.049 0.000", "LAK": "0.007 0.054 0.000", "HSE06": "0.008 0.052 0.000"}, "isotropic_coupling_MHz": {"r²SCAN": -64.0, "LAK": -65.4, "HSE06": -70.9}, "principal_values_MHz": {"r²SCAN": [-54.0, -54.5, -83.6], "LAK": [-55.7, -55.9, -84.7], "HSE06": [-59.8, -60.5, -92.3]}}, {"nucleus": "¹⁷O of atom 112", "neighbours_(and_how_many_O_each_metal_has)": "Zn at 2.10 Å (5 O), In at 2.14 Å (5 O), In at 2.17 Å (5 O), In at 2.19 Å (5 O)", "from_the_defect_Å": 3.12, "in_the_perfect_film": "In at 2.12 Å (5 O), In at 2.16 Å (5 O), In at 2.17 Å (6 O), Zn at 2.19 Å (5 O)", "moved_from_there_Å": 0.08, "spin_in_s,_p_and_d": {"r²SCAN": "0.004 0.044 0.000", "LAK": "0.004 0.046 0.000", "HSE06": "0.005 0.045 0.000"}, "isotropic_coupling_MHz": {"r²SCAN": -38.5, "LAK": -39.4, "HSE06": -41.2}, "principal_values_MHz": {"r²SCAN": [-29.6, -29.7, -56.0], "LAK": [-30.8, -30.9, -56.6], "HSE06": [-31.8, -31.9, -60.0]}}, {"nucleus": "⁶⁷Zn of atom 71", "neighbours": "O at 1.85, 1.87 and 2.24 Å; nearest metal Zn at 2.67 Å", "from_the_defect_Å": 2.44, "in_the_perfect_film": "O at 1.88, 1.91 and 1.99 Å; nearest metal Zn at 2.81 Å", "moved_from_there_Å": 0.5, "spin_in_s,_p_and_d": {"r²SCAN": "0.011 0.019 0.018", "LAK": "0.009 0.020 0.019", "HSE06": "0.012 0.020 0.016"}, "isotropic_coupling_MHz": {"r²SCAN": 49.7, "LAK": 41.2, "HSE06": 51.4}, "principal_values_MHz": {"r²SCAN": [42.9, 49.3, 56.9], "LAK": [33.6, 40.3, 49.6], "HSE06": [44.7, 50.4, 59.2]}}, {"nucleus": "¹¹⁵In of atom 0", "neighbours": "O at 2.04, 2.11, 2.13, 2.14 and 2.44 Å; nearest metal Zn at 3.06 Å", "from_the_defect_Å": 2.52, "in_the_perfect_film": "O at 2.08, 2.14, 2.16, 2.17, 2.30 and 2.41 Å; nearest metal Zn at 3.11 Å", "moved_from_there_Å": 0.24, "spin_in_s,_p_and_d": {"r²SCAN": "0.006 0.002 0.002", "LAK": "0.005 0.001 0.002", "HSE06": "0.007 0.003 0.002"}, "isotropic_coupling_MHz": {"r²SCAN": 191, "LAK": 138, "HSE06": 200}, "principal_values_MHz": {"r²SCAN": [185, 186, 202], "LAK": [131, 132, 150], "HSE06": [193, 194, 213]}}, {"nucleus": "¹¹⁵In of atom 12", "neighbours": "O at 2.08, 2.12, 2.14, 2.19 and 2.28 Å; nearest metal Zn at 3.06 Å", "from_the_defect_Å": 5.3, "in_the_perfect_film": "O at 2.08, 2.12, 2.15, 2.19 and 2.27 Å; nearest metal Zn at 3.07 Å", "moved_from_there_Å": 0.02, "spin_in_s,_p_and_d": {"r²SCAN": "0.005 0.002 0.000", "LAK": "0.005 0.002 0.000", "HSE06": "0.005 0.002 0.000"}, "isotropic_coupling_MHz": {"r²SCAN": 153, "LAK": 127, "HSE06": 146}, "principal_values_MHz": {"r²SCAN": [150, 150, 158], "LAK": [124, 124, 133], "HSE06": [143, 143, 152]}}], "ESR_pattern's_standard_deviation_mT": {"whole": {"r²SCAN": 204.2, "LAK": 205.2, "HSE06": 223.3}, "without_the_nucleus_that_adds_most": {"r²SCAN": 28.0, "LAK": 21.2, "HSE06": 27.8}}, "run_times": ["r²SCAN single point with spin, and hyperfine couplings, in VASP (152 atoms): 2,114 s on 16 vCPUs (AMD EPYC).", "LAK single point with spin, and hyperfine couplings, in VASP (152 atoms): 1,556 s on 16 vCPUs (AMD EPYC).", "HSE06 single point with spin, and hyperfine couplings, in VASP (152 atoms): 2,022 s on 32 vCPUs (Intel Xeon)."]}